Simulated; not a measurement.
{"series": "decomposition of an adsorbed fragment, as the crystal changes (reaction: CH₃* → CH₂* + H*; face: (11-20); cover of the other sites: none; site: two bonded surface atoms; other atom's group: H)", "what_changes": "the crystal", "about": "These values are gathered from the members' own records, and the series may have further members that aren't given here. A pair of members is compared in the methods that have both. The methods disagree on it if two put it in opposite orders, each by more than any stated margin, and it's otherwise too close to tell if one is within that margin. Signs are counted likewise. A percentage is null where the mean size is within the margin. Agreement between methods doesn't show that they're right.", "quantities": [{"quantity": "the barrier from the lowest earlier minimum on the surface to the saddle, in eV", "methods_and_checks": ["Plane-wave PAW DFT on slabs in the DFT code, with no zero-point terms. A learned potential proposed the structures, r²SCAN+rVV10 converged them, and any other method is a single point on those. This sort of step missed our check against measurements. Against a barrier that we estimated from the measured lifetime of SiH₃ on Si(001) and an assumed prefactor, with zero-point terms added and the lowest of our mechanisms, r²SCAN+rVV10 was 0.34 eV too low (36% of its size). On the same structures the error was 0.34 eV (37%) in HSE06-D3(BJ), 0.53 eV (56%) in rev-vdW-DF2, 0.40 eV (43%) in RPBE. RPBE has no dispersion term, so can put a state that dispersion binds, as it does a large adsorbed molecule, far too high. The methods' agreement is therefore also counted without it."], "members": [{"member": "GaN, at two bonded surface atoms (Ga–CH₃ and N–H)", "note": "Its own record lists a doubt.", "r²SCAN+rVV10": 2.26, "HSE06-D3(BJ)": 2.29, "rev-vdW-DF2": 2.08, "RPBE": 2.18}, {"member": "InN, at two bonded surface atoms (In–CH₃ and N–H)", "note": "Its own record lists a doubt.", "r²SCAN+rVV10": 1.43, "HSE06-D3(BJ)": 1.59, "rev-vdW-DF2": 1.29, "RPBE": 1.42}], "agreement": {"margin": 0.03, "all methods but RPBE": {"on_each_member's_sign": {"agree": 2, "disagree": 0}, "on_each_pair's_order": {"agree": 1, "disagree": 0}}, "all methods": {"on_each_member's_sign": {"agree": 2, "disagree": 0}, "on_each_pair's_order": {"agree": 1, "disagree": 0}}, "HSE06-D3(BJ) against r²SCAN+rVV10": {"on_each_member's_sign": {"agree": 2, "disagree": 0}, "on_each_pair's_order": {"agree": 1, "disagree": 0}, "mean_difference": 0.095, "mean_absolute_difference_as_percent_of_the_mean_size": 5.1, "mean_absolute_difference_in_changes_between_members_as_percent_of_their_mean_size": 15.7}, "rev-vdW-DF2 against r²SCAN+rVV10": {"on_each_member's_sign": {"agree": 2, "disagree": 0}, "on_each_pair's_order": {"agree": 1, "disagree": 0}, "mean_difference": -0.16, "mean_absolute_difference_as_percent_of_the_mean_size": 8.7, "mean_absolute_difference_in_changes_between_members_as_percent_of_their_mean_size": 4.8}, "RPBE against r²SCAN+rVV10": {"on_each_member's_sign": {"agree": 2, "disagree": 0}, "on_each_pair's_order": {"agree": 1, "disagree": 0}, "mean_difference": -0.045, "mean_absolute_difference_as_percent_of_the_mean_size": 2.4, "mean_absolute_difference_in_changes_between_members_as_percent_of_their_mean_size": 8.4}}}, {"quantity": "the largest rise on the whole way from the reactants to the products, any desorption included, in eV", "methods_and_checks": ["Plane-wave PAW DFT on slabs in the DFT code, with no zero-point terms. A learned potential proposed the structures, r²SCAN+rVV10 converged them, and any other method is a single point on those. This sort of step missed our check against measurements. Against a barrier that we estimated from the measured lifetime of SiH₃ on Si(001) and an assumed prefactor, with zero-point terms added and the lowest of our mechanisms, r²SCAN+rVV10 was 0.34 eV too low (36% of its size). On the same structures the error was 0.34 eV (37%) in HSE06-D3(BJ), 0.53 eV (56%) in rev-vdW-DF2, 0.40 eV (43%) in RPBE. RPBE has no dispersion term, so can put a state that dispersion binds, as it does a large adsorbed molecule, far too high. The methods' agreement is therefore also counted without it."], "members": [{"member": "GaN, at two bonded surface atoms (Ga–CH₃ and N–H)", "note": "Its own record lists a doubt.", "r²SCAN+rVV10": 2.26, "HSE06-D3(BJ)": 2.29, "rev-vdW-DF2": 2.08, "RPBE": 2.18}, {"member": "InN, at two bonded surface atoms (In–CH₃ and N–H)", "note": "Its own record lists a doubt.", "r²SCAN+rVV10": 1.43, "HSE06-D3(BJ)": 1.59, "rev-vdW-DF2": 1.29, "RPBE": 1.42}], "agreement": {"margin": 0.03, "all methods but RPBE": {"on_each_member's_sign": {"agree": 2, "disagree": 0}, "on_each_pair's_order": {"agree": 1, "disagree": 0}}, "all methods": {"on_each_member's_sign": {"agree": 2, "disagree": 0}, "on_each_pair's_order": {"agree": 1, "disagree": 0}}, "HSE06-D3(BJ) against r²SCAN+rVV10": {"on_each_member's_sign": {"agree": 2, "disagree": 0}, "on_each_pair's_order": {"agree": 1, "disagree": 0}, "mean_difference": 0.095, "mean_absolute_difference_as_percent_of_the_mean_size": 5.1, "mean_absolute_difference_in_changes_between_members_as_percent_of_their_mean_size": 15.7}, "rev-vdW-DF2 against r²SCAN+rVV10": {"on_each_member's_sign": {"agree": 2, "disagree": 0}, "on_each_pair's_order": {"agree": 1, "disagree": 0}, "mean_difference": -0.16, "mean_absolute_difference_as_percent_of_the_mean_size": 8.7, "mean_absolute_difference_in_changes_between_members_as_percent_of_their_mean_size": 4.8}, "RPBE against r²SCAN+rVV10": {"on_each_member's_sign": {"agree": 2, "disagree": 0}, "on_each_pair's_order": {"agree": 1, "disagree": 0}, "mean_difference": -0.045, "mean_absolute_difference_as_percent_of_the_mean_size": 2.4, "mean_absolute_difference_in_changes_between_members_as_percent_of_their_mean_size": 8.4}}}, {"quantity": "the reaction energy, in eV", "methods_and_checks": ["Plane-wave PAW DFT on slabs in the DFT code, with no zero-point terms. A learned potential proposed the structures, r²SCAN+rVV10 converged them, and any other method is a single point on those. This sort of step missed our check against measurements. Against a barrier that we estimated from the measured lifetime of SiH₃ on Si(001) and an assumed prefactor, with zero-point terms added and the lowest of our mechanisms, r²SCAN+rVV10 was 0.34 eV too low (36% of its size). On the same structures the error was 0.34 eV (37%) in HSE06-D3(BJ), 0.53 eV (56%) in rev-vdW-DF2, 0.40 eV (43%) in RPBE. RPBE has no dispersion term, so can put a state that dispersion binds, as it does a large adsorbed molecule, far too high. The methods' agreement is therefore also counted without it."], "members": [{"member": "GaN, at two bonded surface atoms (Ga–CH₃ and N–H)", "note": "Its own record lists a doubt.", "r²SCAN+rVV10": 0.45, "HSE06-D3(BJ)": 0.47, "rev-vdW-DF2": 0.33, "RPBE": 0.56}, {"member": "InN, at two bonded surface atoms (In–CH₃ and N–H)", "note": "Its own record lists a doubt. The program warned of one of its states in HSE06-D3(BJ).", "r²SCAN+rVV10": -0.47, "HSE06-D3(BJ)": -0.34, "rev-vdW-DF2": -0.76, "RPBE": -0.46}], "agreement": {"margin": 0.03, "all methods but RPBE": {"on_each_member's_sign": {"agree": 2, "disagree": 0}, "on_each_pair's_order": {"agree": 1, "disagree": 0}}, "all methods": {"on_each_member's_sign": {"agree": 2, "disagree": 0}, "on_each_pair's_order": {"agree": 1, "disagree": 0}}, "HSE06-D3(BJ) against r²SCAN+rVV10": {"on_each_member's_sign": {"agree": 2, "disagree": 0}, "on_each_pair's_order": {"agree": 1, "disagree": 0}, "mean_difference": 0.075, "mean_absolute_difference_as_percent_of_the_mean_size": 16.3, "mean_absolute_difference_in_changes_between_members_as_percent_of_their_mean_size": 12.0}, "rev-vdW-DF2 against r²SCAN+rVV10": {"on_each_member's_sign": {"agree": 2, "disagree": 0}, "on_each_pair's_order": {"agree": 1, "disagree": 0}, "mean_difference": -0.205, "mean_absolute_difference_as_percent_of_the_mean_size": 44.6, "mean_absolute_difference_in_changes_between_members_as_percent_of_their_mean_size": 18.5}, "RPBE against r²SCAN+rVV10": {"on_each_member's_sign": {"agree": 2, "disagree": 0}, "on_each_pair's_order": {"agree": 1, "disagree": 0}, "mean_difference": 0.06, "mean_absolute_difference_as_percent_of_the_mean_size": 13.0, "mean_absolute_difference_in_changes_between_members_as_percent_of_their_mean_size": 10.9}}}]}